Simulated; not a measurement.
{"material": "amorphous HfTiO₄ on InAlAs₂", "family": "amorphous insulators on silicon, germanium and other cubic channels", "design": {"channel": "InAlAs2", "host": "Ti", "guest": "Hf", "share": 0.5, "nitrogen": 0}, "what": "one periodic stack of amorphous HfTiO₄ and InAlAs₂(001), with two interfaces", "formula": "Al24Hf23In24Ti23As40O104", "method": "A stack is periodic, with two abrupt interfaces on InAlAs₂(001), and has no native oxide, interlayer, hydrogen or fixed charge. Both of the channel's faces end in Al and In. The insulator has just enough extra anions to take the electrons of the faces' cut bonds. The channel is an unstrained, ordered cell of eight atoms, and not a random alloy. The insulator was melted and quenched between the faces by the learned potential PET-MAD, with every mass set to 25 u, under restraints that keep the channel whole, its back bonds free of anions, the anions apart and the film unpolarised. Then r²SCAN relaxed it for up to about eight steps at one k-point, with the channel's inner planes held, and lined up the two sides by the potentials at their atoms. The insulator's edges are medians over 6 cells of the glass alone, which PET-MAD quenched and r²SCAN relaxed. They are from PBE0 with 1/ε∞ of exact exchange, in one snapshot of PET-MAD's zero-point and 300 K vibrations. The channel's edges are HSE06's at r²SCAN's lattice, with the valence edge raised as spin–orbit coupling raises r²SCAN's. The code is our DFT code, but for the channel's lattice and spin–orbit shift and the glass's ε∞, which are VASP's.", "check_against_measurements": {"summary": "This method failed its check, against internal photoemission from one group on 12 channels and photoemission from seven groups on silicon. Between channels, a change in the insulator's conduction edge over the channel's valence edge was 0.68 eV off (root mean square), where 0.5 was allowed and predicting no change gives 0.70. A change of insulator was 0.69 eV off for electrons, against 0.64, and 0.87 for holes, against 0.92. Without silica, both were about twice as far off as predicting no change. Against internal photoemission, the conduction edges of insulators other than silica lay 0.5 eV too low on silicon, on average, and 0.5 eV too high on germanium. Barriers for holes were 0.7 eV too high on average, and Al₂O₃'s and HfO₂'s on silicon 0.9 to 2.3 eV too high. Nine of the alloy channels weren't compared, SiGe among them. The channel's gap, which the barrier for electrons subtracts, is unchecked, as are the density, the permittivity and the bonds.", "properties": {}}, "caveats": ["The potential feels no long-range field, and it sets where the ions near the interface end up, and so the interface's dipole. Melting eight pairs again in r²SCAN moved their mean barriers by up to 0.7 eV, and the standard errors leave that out.", "A stack has a gap if r²SCAN gives it over 0.3 eV at its one k-point. The others are averaged in, and the mean is unsound if they are the majority.", "By our own rule, a cell is partly crystallised if its cations' strongest Bragg peak is over half a perfect crystal's. Glassy ones have 0.15 to 0.4 of it, and some lie between.", "The hybrid's gaps of these glasses can miss those of real films by about 2 eV either way. Silica's is 9.9 eV against a measured 8.9 (Afanas'ev and Stesmans, 2000)."], "this_stack": {"electron_barrier_ev": 0.696, "hole_barrier_ev": 3.075, "r2scan_gap_at_one_k_point_ev": 1.33}, "mean_of_all_stacks": {"electron_barrier_ev": 0.776, "hole_barrier_ev": 2.992, "percent_with_a_gap": 100.0}, "partly_crystallised": false, "strongest_bragg_peak_of_the_cations": 0.219, "mean_atom_of_the_channel_faces": {"bonds_to_insulator_anions": 2.25, "bonds_to_insulator_cations": 0.062, "bonds_along_the_face": 0.0, "share_with_under_four_bonds": 0.0}, "largest_force_left_ev_angstrom": 0.09, "quench_ps": 13.8, "structure_from_learned_potential": {"lattice_angstrom": [[11.771, 0.0, 0.0], [0.0, 11.771, 0.0], [0.0, 0.0, 32.149]], "sites_fractional": [["Al", 0.0405, 0.0338, 0.4565], ["In", 0.2766, 0.2812, 0.4602], ["Al", 0.0248, 0.5215, 0.4564], ["In", 0.2428, 0.7575, 0.4619], ["Al", 0.4949, 0.9944, 0.4537], ["In", 0.7587, 0.2629, 0.4543], ["Al", 0.4583, 0.509, 0.4666], ["In", 0.7655, 0.7472, 0.4638], ["As", 0.1168, 0.3738, 0.4126], ["As", 0.4023, 0.1444, 0.4095], ["As", 0.1122, 0.8775, 0.4111], ["As", 0.3816, 0.6369, 0.4125], ["As", 0.6066, 0.3914, 0.4189], ["As", 0.8963, 0.1334, 0.4115], ["As", 0.6196, 0.8631, 0.4138], ["As", 0.8951, 0.6345, 0.4118], ["Al", 0.0058, 0.254, 0.3648], ["In", 0.2581, 0.0082, 0.3692], ["Al", 0.0034, 0.7557, 0.3649], ["In", 0.2511, 0.5032, 0.3676], ["Al", 0.5115, 0.2616, 0.3652], ["In", 0.7516, 0.9991, 0.3684], ["Al", 0.5016, 0.7507, 0.3661], ["In", 0.7519, 0.5057, 0.3688], ["As", 0.1142, 0.125, 0.3204], ["As", 0.3858, 0.375, 0.3204], ["As", 0.1142, 0.625, 0.3204], ["As", 0.3858, 0.875, 0.3204], ["As", 0.6142, 0.125, 0.3204], ["As", 0.8858, 0.375, 0.3204], ["As", 0.6142, 0.625, 0.3204], ["As", 0.8858, 0.875, 0.3204], ["Al", 0.0, 0.0, 0.2746], ["In", 0.25, 0.25, 0.2746], ["Al", 0.0, 0.5, 0.2746], ["In", 0.25, 0.75, 0.2746], ["Al", 0.5, 0.0, 0.2746], ["In", 0.75, 0.25, 0.2746], ["Al", 0.5, 0.5, 0.2746], ["In", 0.75, 0.75, 0.2746], ["As", 0.1142, 0.375, 0.2288], ["As", 0.3858, 0.125, 0.2288], ["As", 0.1142, 0.875, 0.2288], ["As", 0.3858, 0.625, 0.2288], ["As", 0.6142, 0.375, 0.2288], ["As", 0.8858, 0.125, 0.2288], ["As", 0.6142, 0.875, 0.2288], ["As", 0.8858, 0.625, 0.2288], ["Al", 0.0, 0.25, 0.1831], ["In", 0.25, 0.0, 0.1831], ["Al", 0.0, 0.75, 0.1831], ["In", 0.25, 0.5, 0.1831], ["Al", 0.5, 0.25, 0.1831], ["In", 0.75, 0.0, 0.1831], ["Al", 0.5, 0.75, 0.1831], ["In", 0.75, 0.5, 0.1831], ["As", 0.1142, 0.125, 0.1373], ["As", 0.3858, 0.375, 0.1373], ["As", 0.1142, 0.625, 0.1373], ["As", 0.3858, 0.875, 0.1373], ["As", 0.6142, 0.125, 0.1373], ["As", 0.8858, 0.375, 0.1373], ["As", 0.6142, 0.625, 0.1373], ["As", 0.8858, 0.875, 0.1373], ["Al", 0.9946, 0.0014, 0.0908], ["In", 0.2416, 0.2573, 0.0906], ["Al", 0.0053, 0.4996, 0.0888], ["In", 0.2433, 0.7533, 0.0911], ["Al", 0.4935, 0.0001, 0.0907], ["In", 0.7531, 0.2479, 0.0936], ["Al", 0.4981, 0.5022, 0.0917], ["In", 0.7511, 0.7462, 0.0902], ["As", 0.0966, 0.3652, 0.0392], ["As", 0.3871, 0.1365, 0.046], ["As", 0.1003, 0.8697, 0.0438], ["As", 0.3683, 0.616, 0.0481], ["As", 0.6185, 0.3729, 0.0501], ["As", 0.8846, 0.1299, 0.0448], ["As", 0.5984, 0.857, 0.0466], ["As", 0.8915, 0.628, 0.0414], ["Al", 0.9707, 0.2323, 0.9797], ["In", 0.2142, 0.0358, 0.013], ["Al", 0.9945, 0.7514, 0.9888], ["In", 0.2738, 0.4514, 0.0021], ["Al", 0.5234, 0.2524, 0.9958], ["In", 0.7238, 0.0098, 0.0142], ["Al", 0.4858, 0.7222, 0.9981], ["In", 0.7767, 0.4676, 0.0052], ["O", 0.1983, 0.8138, 0.7307], ["O", 0.7542, 0.9916, 0.7817], ["Ti", 0.2511, 0.3821, 0.9015], ["O", 0.4266, 0.8254, 0.9657], ["Hf", 0.4803, 0.6772, 0.55], ["O", 0.9699, 0.7685, 0.6612], ["O", 0.3767, 0.944, 0.5537], ["O", 0.9296, 0.8364, 0.9528], ["O", 0.6424, 0.2529, 0.8158], ["O", 0.8681, 0.3492, 0.684], ["O", 0.4373, 0.876, 0.7487], ["O", 0.9819, 0.013, 0.5053], ["Hf", 0.5791, 0.9759, 0.757], ["O", 0.6909, 0.5863, 0.8427], ["O", 0.8094, 0.7542, 0.7806], ["O", 0.9046, 0.5523, 0.8161], ["O", 0.5466, 0.7733, 0.8343], ["O", 0.257, 0.0205, 0.9457], ["Ti", 0.0353, 0.0037, 0.5573], ["O", 0.992, 0.2223, 0.9223], ["Ti", 0.6357, 0.0896, 0.9286], ["O", 0.5443, 0.1316, 0.7424], ["Ti", 0.3573, 0.7506, 0.7338], ["O", 0.7694, 0.4634, 0.7636], ["O", 0.8713, 0.5927, 0.9011], ["O", 0.4121, 0.4012, 0.8953], ["Hf", 0.722, 0.4279, 0.8239], ["Hf", 0.7506, 0.1121, 0.8292], ["O", 0.3404, 0.5974, 0.8575], ["O", 0.8493, 0.3263, 0.9691], ["Ti", 0.9519, 0.6399, 0.8592], ["Ti", 0.5854, 0.8147, 0.6649], ["O", 0.7677, 0.1735, 0.5074], ["O", 0.5795, 0.0274, 0.4969], ["O", 0.3874, 0.4685, 0.6592], ["O", 0.8872, 0.1998, 0.8202], ["O", 0.875, 0.6664, 0.5941], ["Hf", 0.5285, 0.464, 0.9409], ["O", 0.5113, 0.1402, 0.8992], ["Hf", 0.0344, 0.7457, 0.6016], ["O", 0.2074, 0.3045, 0.9463], ["O", 0.1751, 0.0977, 0.465], ["O", 0.5233, 0.5816, 0.5974], ["Hf", 0.7362, 0.4413, 0.6971], ["O", 0.6144, 0.3032, 0.9531], ["Ti", 0.4729, 0.3554, 0.6809], ["O", 0.6105, 0.369, 0.6506], ["O", 0.5426, 0.5943, 0.8971], ["Hf", 0.22, 0.3923, 0.7481], ["O", 0.1421, 0.3701, 0.5265], ["O", 0.7533, 0.4497, 0.5576], ["O", 0.8254, 0.979, 0.8575], ["Hf", 0.2052, 0.527, 0.5312], ["Hf", 0.986, 0.274, 0.8636], ["O", 0.1425, 0.5956, 0.4768], ["Ti", 0.1731, 0.6418, 0.9215], ["O", 0.146, 0.3046, 0.6296], ["O", 0.7129, 0.7512, 0.9214], ["O", 0.1826, 0.7807, 0.8152], ["Hf", 0.5044, 0.6071, 0.8361], ["Ti", 0.8608, 0.8814, 0.8071], ["O", 0.1428, 0.8802, 0.5889], ["O", 0.2272, 0.7834, 0.9204], ["O", 0.5878, 0.8042, 0.5551], ["Ti", 0.3323, 0.889, 0.929], ["O", 0.3109, 0.6918, 0.5252], ["O", 0.7812, 0.8901, 0.5046], ["O", 0.6267, 0.3796, 0.8818], ["O", 0.3905, 0.2589, 0.651], ["O", 0.1251, 0.4107, 0.6998], ["O", 0.0781, 0.6505, 0.9638], ["Hf", 0.5201, 0.2821, 0.7694], ["O", 0.3419, 0.4389, 0.4893], ["O", 0.5249, 0.9207, 0.6308], ["Ti", 0.1497, 0.8906, 0.7797], ["O", 0.7506, 0.5267, 0.6396], ["Ti", 0.5291, 0.9094, 0.8582], ["Ti", 0.5336, 0.9611, 0.5775], ["Hf", 0.814, 0.883, 0.9125], ["Hf", 0.1639, 0.1534, 0.923], ["Hf", 0.3346, 0.6303, 0.6416], ["O", 0.3755, 0.6657, 0.7817], ["O", 0.5659, 0.0161, 0.8197], ["O", 0.7154, 0.7642, 0.6352], ["Hf", 0.2378, 0.1637, 0.8218], ["O", 0.425, 0.3666, 0.9816], ["O", 0.1251, 0.375, 0.8676], ["O", 0.2972, 0.2751, 0.5765], ["O", 0.9013, 0.7883, 0.8569], ["O", 0.1045, 0.136, 0.8618], ["O", 0.4015, 0.2322, 0.8123], ["O", 0.1097, 0.6215, 0.8686], ["Hf", 0.1069, 0.2532, 0.5699], ["O", 0.788, 0.613, 0.708], ["O", 0.1734, 0.6913, 0.6359], ["O", 0.3648, 0.939, 0.4686], ["O", 0.5248, 0.3474, 0.5606], ["O", 0.5073, 0.1135, 0.5799], ["O", 0.7727, 0.0119, 0.9512], ["O", 0.54, 0.4456, 0.8094], ["Hf", 0.0044, 0.3998, 0.654], ["Hf", 0.4877, 0.2739, 0.8657], ["O", 0.1951, 0.5174, 0.7869], ["Hf", 0.0959, 0.6782, 0.695], ["O", 0.5859, 0.111, 0.9837], ["O", 0.64, 0.8863, 0.7079], ["O", 0.2771, 0.5064, 0.5935], ["Ti", 0.4358, 0.2264, 0.5541], ["O", 0.367, 0.1702, 0.5062], ["O", 0.7962, 0.6752, 0.5227], ["Ti", 0.8309, 0.6594, 0.6534], ["O", 0.9962, 0.9144, 0.7845], ["O", 0.2655, 0.6275, 0.7019], ["O", 0.8403, 0.3728, 0.8718], ["O", 0.6973, 0.9812, 0.5716], ["O", 0.3686, 0.7486, 0.597], ["Ti", 0.2401, 0.6344, 0.8185], ["O", 0.9998, 0.6422, 0.7441], ["O", 0.9852, 0.1329, 0.5803], ["O", 0.3814, 0.3435, 0.7341], ["O", 0.2301, 0.0157, 0.7939], ["O", 0.9349, 0.4744, 0.495], ["O", 0.9316, 0.8743, 0.5745], ["O", 0.5325, 0.5894, 0.5021], ["O", 0.2581, 0.5174, 0.9376], ["O", 0.7373, 0.1783, 0.8953], ["O", 0.5351, 0.5954, 0.979], ["O", 0.9867, 0.5637, 0.6603], ["O", 0.6275, 0.9467, 0.9007], ["Ti", 0.2714, 0.0295, 0.5033], ["Ti", 0.86, 0.6154, 0.7638], ["O", 0.1665, 0.2662, 0.7824], ["O", 0.2969, 0.2216, 0.8813], ["O", 0.5954, 0.3687, 0.7243], ["Hf", 0.9009, 0.521, 0.5517], ["Hf", 0.7741, 0.8031, 0.5635], ["O", 0.0731, 0.6153, 0.5594], ["Ti", 0.7213, 0.0317, 0.5176], ["Ti", 0.7485, 0.3277, 0.9194], ["Hf", 0.6269, 0.4483, 0.5951], ["O", 0.1936, 0.8846, 0.5114], ["O", 0.1732, 0.0952, 0.5488], ["O", 0.3858, 0.9216, 0.8778], ["O", 0.4551, 0.7236, 0.682], ["Ti", 0.2919, 0.3613, 0.6233], ["O", 0.0894, 0.1334, 0.9812], ["O", 0.7104, 0.4933, 0.9423], ["Ti", 0.7099, 0.6127, 0.902], ["Ti", 0.2712, 0.8348, 0.5608], ["O", 0.9792, 0.3948, 0.5898]]}, "structure_after_r2scan": {"lattice_angstrom": [[11.771, 0.0, 0.0], [0.0, 11.771, 0.0], [0.0, 0.0, 32.149]], "sites_fractional": [["Al", 0.0373, 0.0339, 0.456], ["In", 0.2745, 0.2711, 0.4574], ["Al", 0.0161, 0.5057, 0.4539], ["In", 0.2301, 0.7441, 0.4605], ["Al", 0.499, 0.9925, 0.455], ["In", 0.7911, 0.2949, 0.4628], ["Al", 0.4598, 0.4998, 0.466], ["In", 0.7666, 0.742, 0.46], ["As", 0.1188, 0.3684, 0.4108], ["As", 0.406, 0.1409, 0.4094], ["As", 0.1093, 0.8759, 0.4112], ["As", 0.3818, 0.6342, 0.4138], ["As", 0.6128, 0.3851, 0.4219], ["As", 0.8944, 0.1417, 0.4141], ["As", 0.62, 0.8622, 0.4136], ["As", 0.8958, 0.6287, 0.41], ["Al", 0.0038, 0.2514, 0.3642], ["In", 0.2576, 0.0063, 0.3692], ["Al", 0.0029, 0.7546, 0.3642], ["In", 0.2522, 0.5035, 0.3672], ["Al", 0.5144, 0.262, 0.3658], ["In", 0.7536, 0.0031, 0.3692], ["Al", 0.4997, 0.7496, 0.3661], ["In", 0.7475, 0.5016, 0.3686], ["As", 0.1142, 0.125, 0.3204], ["As", 0.3858, 0.375, 0.3204], ["As", 0.1142, 0.625, 0.3204], ["As", 0.3858, 0.875, 0.3204], ["As", 0.6142, 0.125, 0.3204], ["As", 0.8858, 0.375, 0.3204], ["As", 0.6142, 0.625, 0.3204], ["As", 0.8858, 0.875, 0.3204], ["Al", 0.0, 0.0, 0.2746], ["In", 0.25, 0.25, 0.2746], ["Al", 0.0, 0.5, 0.2746], ["In", 0.25, 0.75, 0.2746], ["Al", 0.5, 0.0, 0.2746], ["In", 0.75, 0.25, 0.2746], ["Al", 0.5, 0.5, 0.2746], ["In", 0.75, 0.75, 0.2746], ["As", 0.1142, 0.375, 0.2288], ["As", 0.3858, 0.125, 0.2288], ["As", 0.1142, 0.875, 0.2288], ["As", 0.3858, 0.625, 0.2288], ["As", 0.6142, 0.375, 0.2288], ["As", 0.8858, 0.125, 0.2288], ["As", 0.6142, 0.875, 0.2288], ["As", 0.8858, 0.625, 0.2288], ["Al", 0.0, 0.25, 0.1831], ["In", 0.25, 0.0, 0.1831], ["Al", 0.0, 0.75, 0.1831], ["In", 0.25, 0.5, 0.1831], ["Al", 0.5, 0.25, 0.1831], ["In", 0.75, 0.0, 0.1831], ["Al", 0.5, 0.75, 0.1831], ["In", 0.75, 0.5, 0.1831], ["As", 0.1142, 0.125, 0.1373], ["As", 0.3858, 0.375, 0.1373], ["As", 0.1142, 0.625, 0.1373], ["As", 0.3858, 0.875, 0.1373], ["As", 0.6142, 0.125, 0.1373], ["As", 0.8858, 0.375, 0.1373], ["As", 0.6142, 0.625, 0.1373], ["As", 0.8858, 0.875, 0.1373], ["Al", 0.9964, 0.0003, 0.0908], ["In", 0.2437, 0.2549, 0.09], ["Al", 0.0055, 0.4991, 0.0886], ["In", 0.2452, 0.7513, 0.0914], ["Al", 0.4951, 0.9991, 0.0903], ["In", 0.7541, 0.2469, 0.0933], ["Al", 0.4988, 0.5016, 0.0913], ["In", 0.7514, 0.7458, 0.0908], ["As", 0.0971, 0.3632, 0.0385], ["As", 0.388, 0.1342, 0.0444], ["As", 0.1018, 0.8679, 0.0439], ["As", 0.3701, 0.616, 0.047], ["As", 0.6178, 0.3699, 0.049], ["As", 0.8883, 0.1302, 0.0444], ["As", 0.6002, 0.8556, 0.0461], ["As", 0.8916, 0.6285, 0.0417], ["Al", 0.9739, 0.2318, 0.9792], ["In", 0.2153, 0.0318, 0.0114], ["Al", 0.996, 0.752, 0.9897], ["In", 0.2754, 0.4501, 0.0017], ["Al", 0.5244, 0.25, 0.9944], ["In", 0.7292, 0.0069, 0.0142], ["Al", 0.4884, 0.7228, 0.9978], ["In", 0.7778, 0.4659, 0.0061], ["O", 0.2388, 0.8425, 0.7375], ["O", 0.7704, 0.9934, 0.7802], ["Ti", 0.2594, 0.3793, 0.9014], ["O", 0.429, 0.8275, 0.9658], ["Hf", 0.4771, 0.6726, 0.5489], ["O", 0.9707, 0.741, 0.6591], ["O", 0.3776, 0.9387, 0.551], ["O", 0.9329, 0.8355, 0.9525], ["O", 0.647, 0.2559, 0.8164], ["O", 0.8614, 0.3387, 0.6815], ["O", 0.4678, 0.8798, 0.749], ["O", 0.9791, 0.0108, 0.5052], ["Hf", 0.6016, 0.9883, 0.7539], ["O", 0.7022, 0.589, 0.8437], ["O", 0.8265, 0.7525, 0.7796], ["O", 0.9059, 0.5432, 0.8154], ["O", 0.5624, 0.7774, 0.8343], ["O", 0.2576, 0.016, 0.9439], ["Ti", 0.0353, 0.9914, 0.5567], ["O", 0.9969, 0.2271, 0.9218], ["Ti", 0.6422, 0.0898, 0.929], ["O", 0.5595, 0.1448, 0.7426], ["Ti", 0.3757, 0.7667, 0.7323], ["O", 0.7754, 0.4607, 0.7617], ["O", 0.8745, 0.5918, 0.902], ["O", 0.4189, 0.3956, 0.8947], ["Hf", 0.7355, 0.4308, 0.8238], ["Hf", 0.7571, 0.1124, 0.8293], ["O", 0.3532, 0.5939, 0.8528], ["O", 0.8485, 0.3229, 0.969], ["Ti", 0.9512, 0.6367, 0.8588], ["Ti", 0.5908, 0.8269, 0.6606], ["O", 0.7654, 0.1711, 0.5074], ["O", 0.5795, 0.0116, 0.5014], ["O", 0.384, 0.4671, 0.6585], ["O", 0.8877, 0.2091, 0.8194], ["O", 0.8679, 0.6552, 0.5914], ["Hf", 0.5307, 0.4639, 0.9404], ["O", 0.5174, 0.1258, 0.8963], ["Hf", 0.0336, 0.7257, 0.5992], ["O", 0.2127, 0.3016, 0.9459], ["O", 0.1726, 0.0963, 0.4652], ["O", 0.5166, 0.5805, 0.5982], ["Hf", 0.736, 0.4392, 0.6962], ["O", 0.6102, 0.2958, 0.9492], ["Ti", 0.471, 0.3534, 0.68], ["O", 0.6057, 0.3582, 0.6487], ["O", 0.548, 0.5922, 0.896], ["Hf", 0.2218, 0.3944, 0.7445], ["O", 0.1376, 0.3574, 0.5254], ["O", 0.7481, 0.4448, 0.5576], ["O", 0.8409, 0.9828, 0.8563], ["Hf", 0.2069, 0.5119, 0.5284], ["Hf", 0.9922, 0.2765, 0.8628], ["O", 0.1295, 0.5819, 0.4769], ["Ti", 0.1711, 0.64, 0.9226], ["O", 0.1436, 0.2976, 0.6292], ["O", 0.7183, 0.7515, 0.923], ["O", 0.1969, 0.7776, 0.8189], ["Hf", 0.5208, 0.6103, 0.8349], ["Ti", 0.8756, 0.8824, 0.8067], ["O", 0.1423, 0.8626, 0.5882], ["O", 0.2326, 0.7787, 0.9186], ["O", 0.5912, 0.7942, 0.5513], ["Ti", 0.3365, 0.8859, 0.9275], ["O", 0.3054, 0.6843, 0.5242], ["O", 0.7863, 0.8804, 0.502], ["O", 0.6345, 0.3821, 0.8803], ["O", 0.3852, 0.2566, 0.6511], ["O", 0.1248, 0.4421, 0.695], ["O", 0.0814, 0.6496, 0.9663], ["Hf", 0.5268, 0.2945, 0.7704], ["O", 0.3381, 0.4331, 0.4882], ["O", 0.5284, 0.9188, 0.623], ["Ti", 0.1712, 0.8946, 0.7849], ["O", 0.7347, 0.5263, 0.64], ["Ti", 0.5399, 0.9148, 0.8566], ["Ti", 0.5384, 0.961, 0.569], ["Hf", 0.8206, 0.8825, 0.9111], ["Hf", 0.1663, 0.1514, 0.9219], ["Hf", 0.3417, 0.6317, 0.6416], ["O", 0.3962, 0.6706, 0.7789], ["O", 0.5821, 0.0211, 0.8176], ["O", 0.7179, 0.7661, 0.6326], ["Hf", 0.2427, 0.1754, 0.8223], ["O", 0.4276, 0.367, 0.9809], ["O", 0.1382, 0.3684, 0.8648], ["O", 0.2931, 0.2615, 0.5766], ["O", 0.9041, 0.7877, 0.8573], ["O", 0.1059, 0.1391, 0.8604], ["O", 0.4077, 0.2451, 0.8132], ["O", 0.1015, 0.6167, 0.8723], ["Hf", 0.1074, 0.2391, 0.569], ["O", 0.7946, 0.6097, 0.7066], ["O", 0.1719, 0.6628, 0.6321], ["O", 0.3658, 0.9393, 0.4674], ["O", 0.5142, 0.3481, 0.561], ["O", 0.5117, 0.1116, 0.5776], ["O", 0.7773, 0.0127, 0.9504], ["O", 0.557, 0.4548, 0.8061], ["Hf", 0.9935, 0.3807, 0.6476], ["Hf", 0.5002, 0.2674, 0.8668], ["O", 0.21, 0.5175, 0.7831], ["Hf", 0.0945, 0.6216, 0.6889], ["O", 0.5901, 0.1087, 0.9835], ["O", 0.6503, 0.9107, 0.7001], ["O", 0.2798, 0.4939, 0.5896], ["Ti", 0.4334, 0.2219, 0.5533], ["O", 0.3663, 0.1649, 0.5056], ["O", 0.8049, 0.6631, 0.5188], ["Ti", 0.8269, 0.657, 0.6509], ["O", 0.0139, 0.9127, 0.7866], ["O", 0.2693, 0.6425, 0.7006], ["O", 0.8476, 0.3748, 0.8736], ["O", 0.7064, 0.9741, 0.5685], ["O", 0.3654, 0.7452, 0.5955], ["Ti", 0.2671, 0.6388, 0.8116], ["O", 0.008, 0.6317, 0.7421], ["O", 0.9875, 0.1184, 0.5819], ["O", 0.3815, 0.3449, 0.7338], ["O", 0.2477, 0.0213, 0.8007], ["O", 0.9143, 0.4437, 0.4887], ["O", 0.9341, 0.8595, 0.5725], ["O", 0.5292, 0.5767, 0.504], ["O", 0.2613, 0.5154, 0.9359], ["O", 0.7423, 0.1784, 0.8941], ["O", 0.5373, 0.597, 0.9773], ["O", 0.9715, 0.5417, 0.6512], ["O", 0.642, 0.946, 0.8981], ["Ti", 0.272, 0.023, 0.5015], ["Ti", 0.8678, 0.6113, 0.762], ["O", 0.1704, 0.2689, 0.7784], ["O", 0.3029, 0.2149, 0.8819], ["O", 0.5901, 0.383, 0.7227], ["Hf", 0.8936, 0.5141, 0.5463], ["Hf", 0.776, 0.7945, 0.5599], ["O", 0.0627, 0.5943, 0.557], ["Ti", 0.7312, 0.0261, 0.5153], ["Ti", 0.7533, 0.328, 0.9189], ["Hf", 0.6204, 0.4462, 0.5954], ["O", 0.1919, 0.8787, 0.5098], ["O", 0.1735, 0.0824, 0.549], ["O", 0.3968, 0.9153, 0.8771], ["O", 0.4618, 0.7351, 0.6789], ["Ti", 0.2901, 0.3574, 0.6213], ["O", 0.0904, 0.1304, 0.9797], ["O", 0.712, 0.4898, 0.9431], ["Ti", 0.714, 0.6134, 0.9037], ["Ti", 0.2705, 0.8287, 0.5585], ["O", 0.9693, 0.3753, 0.5863]]}, "definitions": "The barrier for holes is the channel's valence edge less the insulator's, and that for electrons is the insulator's conduction edge less the channel's. By our own rule, the glass's valence edge passes over one filled level for every 20 anions, which in oxides usually puts it 0.2 to 0.7 eV under the highest, and with nitrogen can put it further. Its conduction edge passes over up to as many empty levels that are spread over fewer than ten atoms.", "run_times": ["r²SCAN and HSE06 on the channel's crystal in our DFT code (8 atoms): 322 s on 16 vCPUs (Intel Xeon).", "melt, quench and vibrations of the glass with PET-MAD, 6 runs (102 atoms): 2,140 to 2,190 s each on 4 vCPUs (AMD EPYC).", "r²SCAN relaxation of the glass in our DFT code, 6 runs (102 atoms): 198 to 529 s each on 16 vCPUs (AMD EPYC, Intel Xeon).", "levels of the glass in our DFT code, once with HSE06 and twice with dielectric-dependent PBE0, 6 runs (102 atoms): 435 to 1,007 s each on 16 vCPUs (AMD EPYC, Intel Xeon).", "melt and quench of the insulator on the channel with PET-MAD, 10 runs (238 atoms): 1,167 to 1,710 s each on 16 vCPUs (AMD EPYC).", "r²SCAN relaxation of the stack in our DFT code, 10 runs (238 atoms): 309 to 554 s each on 16 vCPUs (AMD EPYC, Intel Xeon)."]}